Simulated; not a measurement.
{"formula": "Cu3VTe2S2", "space_group": "Cmm2", "property": "lattice thermal conductivity", "of": {"temperature_K": 300}, "method": {"name": "the phonons' Boltzmann equation with three-phonon, four-phonon and isotope scattering, and wave-like tunnelling between branches, on forces from r²SCAN", "program": "The DFT code, phono3py 4.13 and FourPhonon 1.3, with our own scripts for the force constants", "known_error": "In our test of r²SCAN near 300 K on 44 crystals that are bonded in three dimensions, it lay typically 13% above single crystals' measured values and 50% above polycrystals', and one in ten was off by a factor of 2."}, "notes": ["Te and S are ordered here on sites with like surroundings, over which a real sample may mix them at random. The conductivity is the ordered model's. Scattering by disorder is left out, so the disordered alloy's may be several times lower, above all where it mixes unlike masses.", "The conductivity is a mean over directions, for the perfect lattice as it is at 0 K, whether or not that survives to this temperature.", "The force constants were fitted to the forces in 178 randomly displaced supercells, with Born charges found by perturbation theory with r²SCAN.", "The strongest bonds set the cubic forces' share, which says little of a loosely held atom.", "The carriers' medians are weighted by the heat that each mode carries, and that of the free path needn't be the product of the other two. These medians follow whichever modes still carry the heat, so more scattering can raise them.", "Branches are counted from the lowest at each wavevector.", "The phonons' mesh has 1,386 wavevectors, and a listed mode's share of the heat is that of all its equivalent wavevectors together. The modes nearest Γ also stand for the longer waves that the mesh misses, so their shares, and those of the lowest frequencies, depend on the mesh.", "Tunnelling between branches is in the conductivity, and is left out of the shares of the heat and of the medians.", "The grains' walls are taken to scatter every phonon. The values by axis within one grain include tunnelling.", "An element's sites are numbered in the order in which the structure lists them.", "Wavevectors q are in the reciprocal axes of the conventional cell.", "The values leave out spin–orbit coupling.", "The remaining notes are on the crystal's structure and ground state.", "r²SCAN puts Cu's and Ag's filled d levels too high, so such a compound's gap is typically 0.6 to 1.1 eV too narrow, and can close."], "values": {"conductivity_W_per_m_K": 8.0, "conductivity_by_axis_W_per_m_K": {"a": 8.5, "b": 8.0, "c": 7.5}, "isotopically_pure_conductivity_W_per_m_K": 8.2, "conductivity_in_100_nm_grains_W_per_m_K": 3.7, "conductivity_by_axis_within_one_100_nm_grain_W_per_m_K": {"a": 4.1, "b": 3.8, "c": 3.3}, "frequency_below_which_heat_is_carried_in_100_nm_grains_cm-1": {"50%": 48, "90%": 76}, "percent_of_heat_by_the_lowest_three_branches_in_100_nm_grains": 85, "lattice_thermal_diffusivity_mm2_per_s": 4.7, "isochoric_heat_capacity_MJ_per_m3_K": 1.69, "heat_carriers": {"median_free_path_nm": 110, "median_speed_km_per_s": 1.9, "median_lifetime_ps": 57, "percent_of_heat_capacity_that_carries_half_the_heat": 1.2}, "frequency_below_which_heat_is_carried_cm-1": {"50%": 40, "90%": 65}, "percent_of_heat_by_frequency_cm-1": {"0 to 20": 14, "20 to 30": 20, "30 to 40": 17, "40 to 50": 21, "50 to 60": 13, "60 to 70": 9, "70 to 80": 4, "over 80": 4}, "percent_of_heat_by_branch": {"1": 27, "2": 33, "3": 32, "4": 3, "5": 2, "6": 0, "7 to 24": 2}, "modes_that_carry_the_most_heat": [{"branch": 3, "at": "q = (0, 0, 1/11)", "equivalent_wavevectors": 2, "frequency_cm-1": 20, "speed_km_per_s": 3.6, "lifetime_ps": 220, "percent_of_heat": 2.3}, {"branch": 3, "at": "q = (1/9, 1/7, 1/11)", "equivalent_wavevectors": 8, "frequency_cm-1": 33, "speed_km_per_s": 3.4, "lifetime_ps": 74, "percent_of_heat": 2.0}, {"branch": 3, "at": "q = (0, 1/7, 0)", "equivalent_wavevectors": 2, "frequency_cm-1": 21, "speed_km_per_s": 3.6, "lifetime_ps": 180, "percent_of_heat": 2.0}, {"branch": 2, "at": "q = (1/9, 0, 1/11)", "equivalent_wavevectors": 4, "frequency_cm-1": 17, "speed_km_per_s": 2.3, "lifetime_ps": 280, "percent_of_heat": 2.0}, {"branch": 3, "at": "q = (1/9, 0, 1/11)", "equivalent_wavevectors": 4, "frequency_cm-1": 27, "speed_km_per_s": 3.6, "lifetime_ps": 100, "percent_of_heat": 1.7}, {"branch": 3, "at": "q = (1/9, 0, 0)", "equivalent_wavevectors": 2, "frequency_cm-1": 21, "speed_km_per_s": 4.2, "lifetime_ps": 120, "percent_of_heat": 1.5}, {"branch": 2, "at": "q = (1/9, 1/7, 1/11)", "equivalent_wavevectors": 8, "frequency_cm-1": 21, "speed_km_per_s": 2.2, "lifetime_ps": 120, "percent_of_heat": 1.4}, {"branch": 1, "at": "q = (1/9, 1/7, 1/11)", "equivalent_wavevectors": 8, "frequency_cm-1": 20, "speed_km_per_s": 2.1, "lifetime_ps": 140, "percent_of_heat": 1.4}], "heat_capacity_weighted_anharmonic_linewidth_percent_of_frequency": 1.6, "cubic_forces_at_classical_thermal_displacements_percent_of_harmonic": 20, "four_phonon_percent_of_heat_carrying_phonons_scattering": 13, "tunnelling_percent_of_conductivity": 1}, "structure": {"cell": {"a": 7.799, "b": 8.202, "c": 5.62}, "sites": [["Cu", "2a", 0, 0, 0], ["Cu", "4c", 0.25, 0.25, 0.4624], ["V", "2a", 0, 0, 0.4808], ["Te", "4d", 0.2679, 0, 0.7401], ["S", "4e", 0, 0.2193, 0.2539]], "relaxed_in": "r²SCAN", "starting_structure": "a calculated one, made by putting other elements into a structure from the Materials Project or the Crystallography Open Database and relaxing it with the learned potential PET-OMat"}, "ground_state": {"method": "r²SCAN", "program": "dft", "energy_above_hull_meV_per_atom": 5, "magnetic_order": "none"}, "notes_on_the_results": {"notes": ["The conductivity would be 17% higher without four-phonon scattering, and 1% lower in the relaxation-time approximation.", "Our own correction for the longest sound waves, which phono3py's mesh samples poorly, gives 10% of the conductivity.", "By the fitted force constants, the lowest optical mode at Γ is 71 cm⁻¹, with 51% of its kinetic energy on Te and 44% on Cu (29% on Cu2 and 15% on Cu1); and the lowest mode of the waves that double the cell, at q = (0, 0, 1/2), is 38 cm⁻¹, moving the atoms mostly along b, with 56% of its kinetic energy on Te and 31% on Cu (30% on Cu2). Under 40 cm⁻¹ the fit can be off by tens of cm⁻¹, and can hide a weak instability. A mode can be low because its atoms are heavy, so these shares needn't show which atom is held most loosely.", "A separate calculation of its harmonic spectrum, by frozen waves, found no imaginary mode at its own wavevectors."]}, "run_times": {"this_property": ["Drawing of randomly displaced supercells: 2 s on 4 vCPUs (AMD EPYC).", "r²SCAN single point, 54 runs: from 8 s (40 atoms, 2×2×2 k-mesh) to 20 s (40 atoms, 16 k-points) on 16 vCPUs, summing to 12 min.", "r²SCAN single point, 128 runs: from 15 s (24 atoms, 2×2×2 k-mesh) to 41 s (32 atoms, 12 k-points) on 4 vCPUs (AMD EPYC), summing to 61 min.", "r²SCAN DFPT permittivity and Born charges with their ground state (8 atoms, 128 k-points, further k-points of its own for the field's response): 44 s on 16 vCPUs (AMD EPYC).", "phono3py and FourPhonon, phonon Boltzmann transport with three-phonon scattering and randomly sampled four-phonon processes, after a fit of force constants to given forces (8 atoms, 1,386 three-phonon q-points): 4.0 min on 16 vCPUs (AMD EPYC).", "Together these used 8.7 vCPU-hours."]}}